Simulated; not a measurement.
{"formula": "Na5Li3Ti2S8", "space_group": "C2/c", "property": "band gap under pressure", "method": {"name": "r²SCAN, from cells of slightly less and more volume with the shape and atoms relaxed, at 0 K", "program": "dft", "known_error": "In our tests of r²SCAN on nine mostly stiff crystals without moments, the gap's dE/d ln V was on average 1.0 eV from the measured one and its dE/dP 7 meV per GPa, though a soft crystal's error per GPa can be many times that."}, "notes": ["The remaining notes are on the crystal's structure and ground state.", "The gap in r²SCAN is typically 20 to 30% too narrow, by our tests."], "caution": "Some of these results are doubtful; see the notes after them.", "values": {"gap_slope_with_pressure_meV_per_GPa": -4.8, "gap_slope_with_log_volume_eV": 0.15, "least_direct_gap_slope_with_log_volume_eV": -0.05, "hydrostatic_bulk_modulus_GPa": 31.6}, "structure": {"cell": {"a": 17.586, "b": 9.64, "c": 12.101, "beta": 133.39}, "sites": [["Na", "4e", 0, 0.5082, 0.25], ["Na", "8f", 0.0998, 0.0139, 0.7345], ["Na", "8f", 0.1476, 0.2541, 0.5169], ["Li", "4c", 0.25, 0.25, 0], ["Li", "8f", 0.193, 0.4986, 0.7589], ["Ti", "8f", 0.0838, 0.2649, 0.0326], ["S", "8f", 0.0859, 0.2965, 0.6766], ["S", "8f", 0.1147, 0.2802, 0.2487], ["S", "8f", 0.1287, 0.0537, 0.0075], ["S", "8f", 0.1789, 0.4374, 0.0502]], "relaxed_in": "r²SCAN", "starting_structure": "a calculated one from the Materials Project"}, "ground_state": {"method": "r²SCAN", "program": "dft", "energy_above_hull_meV_per_atom": 0, "band_gap_eV": 2.61, "magnetic_order": "none"}, "notes_on_the_results": {"notes": ["With 2% less and more volume (steps of 0.02 in ln V), and the shape and atoms relaxed, the pressure changes by +0.66 and −0.60 GPa, which is a bulk modulus of 31.6 GPa. Each 1% of volume changes a by 0.34%, b by 0.28% and c by 0.38%, and the angles too.", "The r²SCAN gap changes by −3 meV when squeezed and by +3 meV when stretched, so dE/d ln V is 0.15 eV and dE/dP is −4.8 meV per GPa.", "The least direct gap changes by +1 meV when squeezed and by −1 meV when stretched, so its dE/d ln V is −0.05 eV and its dE/dP is 1.7 meV per GPa.", "A slope of under 1 eV in the volume is within the method's error, so even its sign is unsure."]}, "run_times": {"this_property": ["r²SCAN relaxation in a fixed cell, 7 runs (36 atoms, 72 k-points): from 30 s (3 steps) to 58 s (5 steps) on 16 vCPUs (AMD EPYC), summing to 4.8 min.", "r²SCAN single point with band energies, 3 runs (36 atoms, 16 k-points, bands at 44 k-points): 17 to 21 s each on 16 vCPUs (AMD EPYC), summing to 58 s.", "Together these used 93 vCPU-minutes."]}}